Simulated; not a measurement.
{"formula": "VMoO2", "space_group": "Pc", "property": "core-level binding energy in X-ray photoemission", "of": {"line": "Mo 3d5/2"}, "method": {"name": "r²SCAN+U (U = 1 eV on V and 2.7 eV on Mo) without the valence electrons' spin–orbit coupling, with a core electron taken out of one atom in a supercell of 96 atoms, and the valence electrons relaxed (ΔSCF)", "program": "our DFT code", "known_error": "We have set no line with a U against a measurement. Without one, r²SCAN's own energies in crystals with a gap were usually too high, by up to 1.3 eV for a 1s line and 3.8 for others."}, "notes": ["The spins were started in the crystal's antiferromagnetic order. The calculated moment on Mo, if it is real, would split the line into a multiplet. The hole's spin is lined up with it in the cheaper way, and only that one energy is given. Whether the hole leaves its atom in the same spin state isn't checked.", "Counted from the valence band's top, an energy tells as much of that top as of the atom's charge, and a spectrum that is counted from the Fermi level would lie higher.", "The energies are the calculation's own, with no measured line to set their scale. In the supercell, our DFT code's search for a lower state of the electrons was off. Satellites, vibrations and surfaces are left out.", "The remaining notes are on the crystal's structure and ground state.", "In r²SCAN+U, our DFT code puts Mo₂O₃, of which our lists have no measured sample, 0.2 eV per Mo below a mixture of Mo and MoO₂, with the metal at its fitted energy. VASP, whose U acts on other orbitals, puts it 0.1 eV above. So the energy of a reaction in which trivalent Mo changes its valence is unsure by a few tenths of an eV per Mo, which can bear on the energy above the hull.", "The gap in r²SCAN+U may be too narrow, but a U on Mo or W can also open a gap in a crystal that is really a metal.", "r²SCAN+U can choose the wrong magnetic order, or give one to a crystal that really has none.", "With a U, an order of the d orbitals can distort a crystal far more than it really does."], "caution": "Some of these results are doubtful; see the notes after them.", "structure": {"cell": {"a": 6.547, "b": 3.053, "c": 5.258, "beta": 106.36}, "sites": [["V", "2a", 0, 0.2474, 0], ["Mo", "2a", 0.4992, 0.2992, 0.5022], ["O", "2a", 0.162, 0.2367, 0.3845], ["O", "2a", 0.837, 0.2738, 0.6134]], "relaxed_in": "r²SCAN+U (U = 1 eV on V and 2.7 eV on Mo)", "starting_structure": "a calculated one from the Alexandria database"}, "values": {"binding_energy_from_the_valence_band_top_eV": null, "counted_from": "the valence band's top"}, "ground_state": {"method": "r²SCAN+U", "program": "our DFT code", "energy_above_hull_meV_per_atom": 243, "magnetic_order": "antiferromagnetic"}, "notes_on_the_results": {"notes": ["The hole leaves the supercell charged, and the permittivity with which that is corrected for couldn't be calculated. So the energies are too low, by up to about 1.5 eV in a supercell of the usual size, and aren't counted as this crystal's values. The range over the sites needs no such correction.", "These are the figures that aren't counted. Mo 227.67 eV.", "The energies include +0.07 eV, by which a finer search of the k-points moves their zero in the ground state's own functional.", "The remaining notes are on the crystal's structure and ground state.", "The crystal's relaxation began in space group R-3m with 4 atoms in the primitive cell, and didn't keep that symmetry.", "The lowest calculated mixture of competing phases rests on the fitted energy of Mo, with which that metal's compounds are usually off by 0.1 eV for each of its atoms, and seldom by over 0.3. Alloys and other metal-rich compounds of Mo are left out in r²SCAN+U, and one of them might lower the mixture.", "A U works against bonds between atoms of Mo or W, and favours moments in their place: in our tests with r²SCAN, it removed the pairs of MoO₂'s measured structure, and took the real La₂Mo₂O₇ from 9 to 67 meV per atom above the hull. Here such atoms have moments and lie near enough to bond, so those moments, the structure and any gap may be false, and the crystal may seem more stable than it is."]}, "run_times": {"this_property": ["Our DFT code, r²SCAN+U single point (16 atoms, 48 k-points, spin-polarised): 24 s on 4 vCPUs (AMD EPYC).", "Our DFT code, r²SCAN+U single point (16 atoms, 120 k-points, spin-polarised): 16 s on 16 vCPUs (AMD EPYC).", "Our DFT code, PBEsol+U DFPT permittivity and Born charges with their ground state, unfinished (16 atoms, 160 k-points, spin-polarised): 5.0 h on 16 vCPUs (AMD EPYC).", "Our DFT code, r²SCAN+U ΔSCF core-level binding energy from a ground state and a core-hole run (96 atoms, 8 k-points, spin-polarised): 14 min on 16 vCPUs (AMD EPYC).", "Our DFT code, r²SCAN single point (16 atoms, 48 k-points, spin-polarised): 64 s on 4 vCPUs (AMD EPYC).", "Our DFT code, r²SCAN ΔSCF core-level binding energy from a ground state and a core-hole run (64 atoms, 30 k-points, spin-polarised): 13 min on 16 vCPUs (AMD EPYC).", "Together these used 87 vCPU-hours."]}}